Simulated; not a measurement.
{"formula": "Tl3UPu2S6", "space_group": "C2/m", "property": "a calculation that gave no result", "of": {"calculation": "relaxation and ground state"}, "method": {"name": "r²SCAN+rVV10", "program": "dft"}, "structure": {"left_out_as_possibly_compressed": true, "relaxed_in": null, "starting_structure": "a calculated one from the Alexandria database"}, "notes_on_the_results": {"notes": ["The electrons settled in another state when the bands were calculated."]}, "run_times": {"relaxation_and_ground_state": ["The learned potential PET-OMat, first guess at the structure, which DFT may not use (12 atoms): 13 s on 4 vCPUs (AMD EPYC).", "r²SCAN+rVV10 single point (12 atoms, 30 k-points, spin-polarised): 13 min on 4 vCPUs (Intel Xeon).", "r²SCAN+rVV10 single point, 16 runs (spin-polarised): from 1.9 min (12 atoms, 180 k-points, light settings) to 41 min (24 atoms, 75 k-points) on 16 vCPUs (Intel Xeon), summing to 2.8 h.", "r²SCAN+rVV10 single point (24 atoms, 147 k-points, spin-polarised): 25 min on 32 vCPUs (AMD EPYC).", "r²SCAN+rVV10 relaxation, with its SCF unconverged, 5 runs (spin-polarised): from 3.5 min (12 atoms, 135 k-points) to 8.7 min (24 atoms, 75 k-points) on 16 vCPUs, summing to 32 min.", "r²SCAN+rVV10 relaxation, 5 runs (spin-polarised): from 11 min (12 atoms, 135 k-points, 9 steps) to 92 min (24 atoms, 147 k-points, 7 steps) on 32 vCPUs (Intel Xeon), summing to 3.4 h.", "r²SCAN+rVV10 single point, with its SCF unconverged (24 atoms, 80 k-points, spin-polarised, light settings): 6.5 min on 16 vCPUs (Intel Xeon).", "r²SCAN+rVV10 single point with band energies, with its SCF unconverged, 5 runs (24 atoms, 147 k-points, bands at 129 k-points, spin-polarised): 11 to 24 min each on 16 vCPUs, summing to 72 min.", "r²SCAN+rVV10 single point with band energies, 3 runs (24 atoms, 147 k-points, bands at 129 k-points, spin-polarised): 12 to 22 min each on 32 vCPUs (AMD EPYC), summing to 54 min.", "Together these used 228 vCPU-hours."]}}